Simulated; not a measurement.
{"material": "amorphous Si₇₂Al₂₂Ca₆ oxynitride with 70% N", "family": "silicate glasses and oxynitrides", "design": {"base": "Si", "second": "Al", "second_percent": 22, "third": "Ca", "third_percent": 6, "fourth": null, "fourth_percent": 0, "nitrogen": 70}, "nominal_atomic_percent": {"Al": 9.34, "Ca": 2.55, "N": 40.28, "O": 17.26, "Si": 30.57}, "method": "One cell of this glass, which learned potentials quenched from the melt and DFT then relaxed. One cell's values scatter about the glass's. Springs kept the hot anions from pairing. So fast a quench leaves more disorder than a real glass has, and the composition may really crystallise or unmix. VASP then calculated the cells in r²SCAN+rVV10 at one k-point, without spin. A cell counts as relaxed if no force is over 0.15 eV/Å. A learned potential proposes how the ions follow a strain or a field, and directions in which it slides are pinned. That can leave one cell's modulus a fifth too high. The moduli are Voigt's averages, an upper bound. Neighbours are counted within 1.32 times the cation's usual distance to its three nearest anions, and their means are over the cations. The mean bond length averages each kind of bond's median. The formation energy is from the elements' crystals and molecules, whose runs had their own cutoff and k-meshes, with no correction. The electrons' responses are plain r²SCAN's. The spectrum is of independent electrons on a finer mesh, with the empty bands raised by HSE06's shift. Tauc's line is fitted where α is 30,000 to 200,000 per cm, and no gap is given where it ends well below the cells' lowest transitions. The index is at 633 nm, from ε∞ in a finite field, with that spectrum's dispersion.", "check_against_measurements": {"summary": "Against measurements on dense films and bulk glasses of oxides and oxynitrides, this method's mean error, and its root-mean-square error in a change, were: density 1% low and 5% (45 cases); Young's modulus 18% low and 21% (29 cases); index 1% high and 3% (34 cases); dielectric constant κ 3% low and 37% (76 cases); Tauc gap 13% low and 23% (31 cases, and 1 with no value). Over amorphous materials of all sorts, they were 1% high and 2% for 50 bond lengths, and 1% high and 13% for 53 coordination numbers. No formation energy or thermal conductivity was compared.", "properties": {"density": {"bar": "met", "least_change_taken_as_resolved": "12%"}, "Young's modulus": {"bar": "missed, with an error in a change of 21% (23% among films), against a bar of 11% and 64% for predicting no change", "least_change_taken_as_resolved": "26%"}, "refractive index": {"bar": "missed, with an error in a change of 4.1% among films, against a bar of 3.5% and 19% for predicting no change", "least_change_taken_as_resolved": "7%"}, "dielectric constant κ": {"bar": "missed, with an error in a change of 37% (45% among films), against a bar of 15% and 90% for predicting no change", "least_change_taken_as_resolved": "45%"}, "Tauc gap": {"bar": "missed, with an error in a change of 23%, against a bar of 9% and 39% for predicting no change", "least_change_taken_as_resolved": "26%"}, "mean bond length": {"bar": "missed, with an error in a change of 2.7% among films, against a bar of 2% and 22% for predicting no change", "least_change_taken_as_resolved": "4%"}, "mean coordination number": {"bar": "missed, with an error in a change of 13% (15% among films), against a bar of 10% and 69% for predicting no change", "least_change_taken_as_resolved": "17%"}}}, "atoms_in_the_cell": {"Al": 9, "Ca": 3, "N": 41, "O": 17, "Si": 31}, "density_g_per_cm3": 2.986, "youngs_modulus_gpa": 185.157, "mean_coordination": 4.186, "mean_bond_length_angstrom": 1.823, "formation_energy_ev_per_atom": -1.7, "static_dielectric_constant": 8.246, "refractive_index": 1.913, "tauc_gap_ev": 4.992, "bulk_modulus_gpa": 135.29, "shear_modulus_gpa": 72.787, "electronic_dielectric_constant": 3.569, "hse06_gap_between_levels_at_gamma_ev": 4.314, "failures": [], "structure_from_the_learned_potential": {"cubic_cell_side_angstrom": 10.506, "positions_angstrom": {"Al": [[9.912, 2.557, 6.399], [10.159, 0.216, 4.326], [5.073, 0.578, 4.981], [2.465, 5.516, 8.507], [9.929, 5.116, 7.881], [0.492, 5.723, 2.116], [6.865, 3.96, 1.492], [2.524, 2.074, 5.196], [5.574, 8.629, 5.975]], "Ca": [[5.771, 9.172, 2.457], [6.844, 3.869, 8.581], [3.744, 3.283, 2.862]], "N": [[2.335, 10.452, 8.233], [2.18, 8.299, 6.839], [8.758, 9.953, 8.331], [6.482, 6.768, 2.661], [8.826, 6.752, 4.434], [0.449, 2.729, 0.706], [3.783, 4.772, 7.212], [2.105, 4.686, 1.482], [5.642, 7.982, 10.498], [8.202, 2.114, 7.228], [7.207, 8.247, 6.788], [9.326, 2.121, 4.632], [4.334, 7.225, 5.969], [3.256, 9.596, 0.067], [3.272, 1.966, 0.746], [8.691, 10.368, 5.497], [8.485, 7.241, 9.244], [0.857, 6.135, 8.056], [9.233, 4.553, 9.686], [0.107, 1.678, 7.904], [6.185, 2.68, 0.416], [2.377, 3.827, 9.264], [0.517, 8.586, 9.161], [2.76, 2.197, 6.944], [1.793, 7.181, 2.159], [6.938, 5.451, 0.313], [0.327, 8.882, 3.986], [5.923, 6.226, 8.091], [1.28, 6.436, 5.091], [9.279, 6.398, 1.519], [9.906, 0.466, 2.394], [6.129, 5.554, 5.285], [8.308, 5.543, 7.026], [5.616, 0.441, 10.11], [8.78, 1.601, 10.208], [1.083, 0.251, 0.221], [8.58, 3.419, 1.86], [4.638, 8.811, 8.369], [0.02, 4.556, 3.513], [9.966, 8.113, 6.577], [7.203, 0.301, 1.798]], "O": [[4.408, 5.99, 1.096], [0.124, 4.165, 6.302], [5.806, 9.558, 4.5], [3.437, 6.665, 9.324], [8.043, 4.233, 4.429], [6.405, 1.641, 5.227], [9.101, 9.319, 0.454], [2.208, 3.699, 4.634], [8.195, 8.673, 2.765], [1.156, 0.903, 5.543], [3.908, 5.762, 3.464], [4.719, 2.655, 8.783], [5.803, 4.181, 2.871], [4.306, 10.118, 6.291], [2.36, 10.147, 2.516], [3.817, 1.499, 4.195], [2.996, 8.413, 4.178]], "Si": [[7.89, 5.549, 5.354], [2.721, 7.435, 5.462], [5.567, 5.61, 3.654], [2.581, 0.324, 1.049], [4.843, 9.462, 9.936], [1.78, 8.656, 3.108], [0.967, 4.742, 4.905], [7.938, 1.398, 5.593], [0.764, 7.752, 7.659], [8.557, 5.983, 10.49], [2.017, 3.382, 0.335], [4.976, 5.812, 6.607], [3.409, 3.303, 7.986], [10.321, 7.564, 4.971], [9.072, 1.142, 8.418], [9.188, 3.504, 3.507], [8.287, 7.053, 2.813], [5.906, 6.596, 0.979], [4.781, 1.959, 10.272], [9.388, 3.289, 0.333], [4.879, 7.243, 9.021], [3.356, 9.392, 7.395], [7.517, 6.903, 7.795], [1.541, 1.099, 7.297], [9.321, 8.769, 9.475], [10.365, 1.121, 0.915], [7.035, 1.174, 0.432], [8.629, 9.962, 1.896], [3.047, 6.034, 1.982], [8.628, 9.217, 6.717], [1.716, 9.68, 9.622]]}}, "structure_relaxed_by_dft": {"cubic_cell_side_angstrom": 10.498, "positions_angstrom": {"Al": [[10.044, 2.418, 6.329], [10.069, 0.22, 4.276], [5.051, 0.591, 4.99], [2.45, 5.516, 8.496], [9.925, 5.039, 7.84], [0.492, 5.728, 2.106], [6.865, 3.957, 1.498], [2.512, 2.102, 5.234], [5.576, 8.624, 5.94]], "Ca": [[5.758, 9.143, 2.451], [6.862, 3.87, 8.572], [3.717, 3.289, 2.875]], "N": [[2.35, 10.416, 8.256], [2.179, 8.274, 6.85], [8.76, 9.952, 8.314], [6.487, 6.737, 2.662], [8.824, 6.746, 4.432], [0.455, 2.717, 0.692], [3.764, 4.781, 7.193], [2.103, 4.691, 1.479], [5.654, 7.973, 10.497], [8.265, 2.112, 7.199], [7.196, 8.24, 6.767], [9.284, 2.116, 4.586], [4.338, 7.228, 5.948], [3.268, 9.588, 0.095], [3.276, 1.973, 0.743], [8.653, 10.372, 5.489], [8.465, 7.24, 9.229], [0.832, 6.105, 8.041], [9.218, 4.536, 9.657], [0.142, 1.709, 8.002], [6.199, 2.682, 0.414], [2.389, 3.827, 9.26], [0.511, 8.56, 9.165], [2.811, 2.174, 6.979], [1.795, 7.196, 2.152], [6.935, 5.439, 0.302], [0.32, 8.902, 3.998], [5.917, 6.212, 8.081], [1.27, 6.437, 5.078], [9.274, 6.387, 1.508], [9.878, 0.456, 2.369], [6.121, 5.516, 5.287], [8.304, 5.523, 7.014], [5.617, 0.447, 10.101], [8.774, 1.591, 10.209], [1.09, 0.237, 0.229], [8.576, 3.419, 1.842], [4.638, 8.798, 8.376], [0.029, 4.542, 3.492], [9.952, 8.116, 6.571], [7.172, 0.295, 1.804]], "O": [[4.406, 5.997, 1.092], [0.13, 4.109, 6.271], [5.801, 9.578, 4.481], [3.426, 6.659, 9.316], [8.023, 4.258, 4.359], [6.376, 1.665, 5.255], [9.078, 9.327, 0.437], [2.221, 3.712, 4.642], [8.171, 8.651, 2.742], [1.041, 1.065, 5.622], [3.903, 5.754, 3.459], [4.75, 2.69, 8.786], [5.774, 4.16, 2.855], [4.309, 10.101, 6.291], [2.344, 10.162, 2.528], [3.781, 1.503, 4.215], [2.986, 8.417, 4.175]], "Si": [[7.887, 5.531, 5.342], [2.718, 7.43, 5.46], [5.564, 5.587, 3.654], [2.586, 0.328, 1.056], [4.849, 9.452, 9.935], [1.766, 8.668, 3.109], [0.959, 4.742, 4.889], [7.925, 1.43, 5.59], [0.75, 7.729, 7.653], [8.552, 5.974, 10.467], [2.018, 3.384, 0.337], [4.971, 5.811, 6.595], [3.434, 3.322, 7.992], [10.309, 7.568, 4.968], [9.081, 1.151, 8.418], [9.182, 3.5, 3.481], [8.289, 7.031, 2.81], [5.91, 6.583, 0.979], [4.789, 1.967, 10.268], [9.385, 3.286, 0.325], [4.878, 7.229, 9.019], [3.363, 9.369, 7.397], [7.513, 6.895, 7.773], [1.572, 1.136, 7.411], [9.305, 8.761, 9.456], [10.352, 1.107, 0.896], [7.038, 1.174, 0.434], [8.599, 9.947, 1.882], [3.042, 6.041, 1.977], [8.611, 9.217, 6.706], [1.719, 9.636, 9.643]]}}, "run_times": ["melt and quench on the learned potential PET-MAD-S 1.6 (with VASP's single points, to correct its pressure), 6 runs (97 to 101 atoms): 5,475 to 7,598 s each on 4 vCPUs (AMD EPYC).", "r²SCAN+rVV10 relaxation in VASP, 6 runs (97 to 101 atoms): 233 to 473 s each on 16 vCPUs (AMD EPYC).", "r²SCAN response to a field in VASP, 4 runs (97 to 101 atoms): 727 to 1,452 s each on 16 vCPUs (AMD EPYC).", "r²SCAN+rVV10 force constants in VASP, 4 runs (97 to 101 atoms): 351 to 708 s each on 16 vCPUs (AMD EPYC).", "r²SCAN+rVV10 elastic constants in VASP, 6 runs (97 to 101 atoms): 452 to 897 s each on 16 vCPUs (AMD EPYC, Intel Xeon).", "HSE06 levels in VASP, 4 runs (97 to 101 atoms): 86 to 146 s each on 16 vCPUs (AMD EPYC).", "r²SCAN optical spectrum in VASP, 4 runs (97 to 101 atoms): 340 to 694 s each on 16 vCPUs (AMD EPYC)."]}